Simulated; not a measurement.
{"formula": "Co5NiPt4", "space_group": "Pmmm", "property": "magnetic ground state among collinear orders", "method": {"name": "r²SCAN", "program": "dft", "known_error": "On metals of V to Ni other than oxides and halides in our tests, it told rightly whether a magnet has a net moment or is an antiferromagnet in 82 of 96, made strong magnets' net moments 14% too large on average, and gave moments to 13 of 22 that have no magnetic order. Its competing phases and elements may have used any of our builds. Put on one zero, their energies agreed within 0.13 meV per atom in nine of ten, but about one magnetic run in fifty ended in another state."}, "notes": ["The moments are spins alone, and a site's is that within a sphere whose radius is about 0.4 of its atom's shortest bond.", "A label such as Co1 counts that element's sites, in the structure's order.", "The values with spin–orbit coupling rest on a further run, with no atom moved and the spins started along c. All the others leave it out.", "Moments that are too large can reverse the polarisation's sign, as they do in iron.", "r²SCAN puts the magnetic metals Cr, Fe and Co too low in energy beside many of their compounds, so one that has been made can seem unstable, most of all where that element is among its competing phases.", "In our tests r²SCAN made most magnetic metals' net moments too large, a few by over half. A weak moment can be several times too large, and even a large one may not be real."], "caution": "Some of these results are doubtful; see the notes after them.", "values": {"magnetic_order": "ferromagnetic", "kind_of_order_is_decided_in_this_method": true, "net_moment_μB_per_formula_unit": 12.45, "magnetisation_T": 1.13, "site_moments_μB": {"Co1": 2.15, "Co2": 2.17, "Co3": 2.14, "Ni": 0.86, "Pt1": 0.41, "Pt2": 0.39}, "spin_polarisation_at_fermi_level_percent": -52, "with_spin_orbit": {"sizes_of_spin_moments_μB": {"Co": 2.14, "Ni": 0.85, "Pt": 0.39}, "net_spin_moment_μB_per_formula_unit": 12.33}, "without_it_on_the_same_k_points": {"sizes_of_spin_moments_μB": {"Co": 2.15, "Ni": 0.86, "Pt": 0.4}, "net_spin_moment_μB_per_formula_unit": 12.42}, "list_of_orders": [{"order": "parallel spins", "energy_meV_per_magnetic_atom": 0}, {"order": "spins opposed in none of the Co3–Co3 pairs at 2.34 Å, none of the Co3–Ni pairs at 2.56 Å, all of the Co1–Co2 pairs at 2.68 Å, none of the Co2–Co3 pairs at 2.73 Å and none of the Co1–Co1 pairs at 3.69 Å", "energy_meV_per_magnetic_atom": 36}, {"order": "spins opposed in none of the Co3–Co3 pairs at 2.34 Å, none of the Co3–Ni pairs at 2.56 Å, none of the Co1–Co2 pairs at 2.68 Å, all of the Co2–Co3 pairs at 2.73 Å and none of the Co1–Co1 pairs at 3.69 Å", "energy_meV_per_magnetic_atom": 50}, {"order": "spins opposed in all of the Co3–Co3 pairs at 2.34 Å, half of the Co3–Ni pairs at 2.56 Å, none of the Co1–Co2 pairs at 2.68 Å, none of the Co2–Co3 pairs at 2.73 Å and all of the Co1–Co1 pairs at 3.69 Å (0.3 μB on Ni)", "energy_meV_per_magnetic_atom": 125}]}, "structure": {"cell": {"a": 2.652, "b": 3.683, "c": 13.17}, "sites": [["Co", "1a", 0, 0, 0], ["Co", "2q", 0, 0, 0.2039], ["Co", "2q", 0, 0, 0.4111], ["Ni", "1h", 0.5, 0.5, 0.5], ["Pt", "2t", 0.5, 0.5, 0.1028], ["Pt", "2t", 0.5, 0.5, 0.3085]], "relaxed_in": "r²SCAN", "starting_structure": "a calculated one from the Alexandria database"}, "ground_state": {"method": "r²SCAN", "program": "dft", "energy_above_hull_meV_per_atom": 29}, "notes_on_the_results": {"notes": ["By their coarse meshes of k-points, the list's energies can be several meV off.", "The polarisation is averaged over about 0.1 eV, and is negative since it favours the minority spin.", "This is the lowest state found from 34 collinear starts. The list's distances and energies, per Co or Ni atom, are from rougher runs with fewer k-points, on the structure relaxed from parallel spins. With the two compared states relaxed and with the full k-points, the best other state lies 31 meV per Co or Ni atom higher. The list leaves out further states, from +55 up."]}}